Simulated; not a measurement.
{"formula": "Cs3FeO4", "space_group": "Imm2", "property": "orbital make-up of the electronic states", "method": {"name": "r²SCAN+U (U = 2.5 eV on Fe), with Löwdin's projections of the states", "program": "our DFT code", "known_error": "In our tests on eleven compounds of Cr to Ni, VASP's U, which acts on other orbitals than our DFT code's, gave the d states 1 to 9 points more of the valence edge, in one made the lowest empty state another band's, and moved the d states' centre up by up to 0.4 eV and the anion's p down by up to 0.6 in the five where those were compared, while another choice of orbitals often changes a share by 10 to 60% of itself."}, "notes": ["Our DFT code projects the states on free atoms' orbitals, made orthogonal by Löwdin's method, and our own script averages over energy, so counts and shares are approximate.", "A shell's centre is the mean energy of the middle 80% of its filled states, over all its element's atoms, and its marks are the means around their 10% and 90% points. Its count includes its share of the bonds, so a formally empty shell has one too.", "What a shell has below the lowest energy that is counted, as in the 2s bands of N, O and F, is left out, so its count can be short.", "Energies are from the valence-band top, and states are counted down to −12 eV, or −17 for Cs 5p. A shell may have gaps between its marks, so its centre is a mean and needn't be a level. Weight in a distant band can pull a mark far out, and the centre too.", "The U lowers the filled states of the shell that it acts on and raises the empty ones, so these figures depend on its size.", "The shares of the highest filled and the lowest empty state are means over any states that are degenerate with them. Those within 0.3 eV can differ, since a flatter band nearby can outweigh that state.", "The rest of the states lies in shells that aren't named, such as most elements' outer s, or in no orbital, as between the atoms. Most metals' empty p shells aren't projected on, so their neighbours' counts and shares take in part of that weight.", "The empty d shell of Cs isn't projected on, so the other atoms' shares take in part of that weight.", "These states are calculated without spin–orbit coupling, which would split Cs 5p.", "The remaining notes are on the crystal's structure and ground state.", "In our tests on oxides, the gap in r²SCAN with a U missed measured ones by 0.5 eV on average, and was about as often too wide as too narrow.", "r²SCAN+U can choose the wrong magnetic order, or give one to a crystal that really has none."], "caution": "The crystal's structure or ground state is in some doubt; see the notes after the results.", "values": {"filled_shells": {"Cs 5p": {"electrons_per_atom": 5.9, "centre_eV": -8.31, "lower_mark_eV": -9.1, "upper_mark_eV": -7.6}, "Fe 3d": {"electrons_per_atom": 5.7, "centre_eV": -5.11, "lower_mark_eV": -6.5, "upper_mark_eV": -1.9}, "O 2p": {"electrons_per_atom": 5.0, "centre_eV": -2.52, "lower_mark_eV": -4.9, "upper_mark_eV": -1.0}}, "shares_within_0.3_eV_of_the_valence_band_top_percent": {"O 2p": 71, "Fe 3d": 24, "the rest": 5}, "shares_within_0.3_eV_of_the_conduction_band_bottom_percent": {"O 2p": 59, "Fe 3d": 34, "the rest": 7}, "shares_of_the_highest_filled_state_percent": {"O 2p": 72, "Fe 3d": 24, "the rest": 4}, "shares_of_the_lowest_empty_state_percent": {"O 2p": 59, "Fe 3d": 34, "the rest": 7}}, "structure": {"cell": {"a": 6.238, "b": 9.119, "c": 6.564}, "sites": [["Cs", "2a", 0, 0, 0], ["Cs", "4d", 0, 0.242, 0.4826], ["Fe", "2b", 0, 0.5, 0.026], ["O", "4c", 0.2795, 0, 0.6772], ["O", "4d", 0, 0.3299, 0.9056]], "relaxed_in": "r²SCAN+U (U = 2.5 eV on Fe)", "starting_structure": "a calculated one from the Open Quantum Materials Database"}, "ground_state": {"method": "r²SCAN+U", "program": "our DFT code", "energy_above_hull_meV_per_atom": 37, "magnetic_order": "antiferromagnetic"}, "notes_on_the_results": {"notes": ["The highest energy at which Cs 5p holds most of the states is −7.74 eV, and the next band begins 1.20 eV above that.", "The remaining notes are on the crystal's structure and ground state.", "The crystal lies 37 meV per atom above another structure of this formula, one built by analogy with a form of Cs₃NbO₄, in space group P2_1/c.", "The electrons with a U may settle in several states, and this is the lowest that a search found in this cell."]}, "run_times": {"this_property": ["Our DFT code, r²SCAN+U single point with density of states (16 atoms, 6×6×6 k-mesh, 11×11×11 k-mesh for the density of states, spin-polarised): 4.7 min on 16 vCPUs (Intel Xeon)."]}}